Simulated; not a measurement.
{"formula": "Cs2NaTlF6", "space_group": "Fm-3m", "property": "Seebeck coefficient against doping and temperature", "of": {"carriers": "electrons"}, "method": {"name": "Boltzmann equation at a constant relaxation time, on r²SCAN's bands with spin–orbit coupling", "program": "The DFT code and BoltzTraP2 26.3.1", "known_error": "In our only tests with gaps over 1 eV in r²SCAN, on three oxides and TiCoSb, whose gaps reach 2.2 eV, it fell short of all 14 measured coefficients, typically by a third."}, "notes": ["BoltzTraP2 interpolated the bands from 36 k-points that symmetry leaves distinct, and misses further points near the edges by about 1 meV.", "Each mass is that of one parabolic band with as many electrons and the same conductivity or Seebeck coefficient.", "While one sign of carrier conducts, the coefficient depends on how the relaxation time changes with energy, and not on its length. The second set of values has scattering in proportion to the density of states, which in doped crystals missed measurements by more, nearly always falling short, and sometimes had the wrong sign.", "The highest power factor is sought among the dopings of 10¹⁷ to 10²¹ per cm³ that give the coefficient the carriers' own sign, and leave the Fermi level within 0.5 eV of the gap.", "Doping only moves the Fermi level in the static crystal's bands, which is crude at 10²¹ per cm³. Phonon drag and polarons are left out, and whether the crystal can be so doped or so heated isn't calculated.", "The remaining notes are on the crystal's structure and ground state.", "The gap of a halide in r²SCAN is typically 25 to 35% too narrow, by our tests."], "values": {"net_doping_per_cm3": [1e+18, 1e+19, 1e+20, 1e+21], "seebeck_coefficient_microvolt_per_K": {"300 K": [-462, -268, -103, -25], "600 K": [-554, -358, -173, -49], "900 K": [-609, -411, -220, -69]}, "seebeck_coefficient_with_scattering_by_density_of_states_microvolt_per_K": {"300 K": [-409, -218, -66, 1], "600 K": [-498, -302, -122, -2], "900 K": [-549, -351, -162, -11]}, "conductivity_over_relaxation_time_1e18_per_ohm_m_s": {"300 K": [0.034, 0.34, 3.2, 22], "600 K": [0.031, 0.31, 3.0, 21], "900 K": [0.028, 0.28, 2.7, 19]}, "fermi_level_above_the_conduction_band_bottom_eV": {"300 K": [-0.07, -0.01, 0.09, 0.37], "600 K": [-0.21, -0.08, 0.06, 0.35], "900 K": [-0.36, -0.18, 0.02, 0.33]}, "conductivity_mass_in_electron_masses": {"300 K": [0.83, 0.83, 0.88, 1.3], "600 K": [0.9, 0.9, 0.95, 1.4], "900 K": [1.0, 1.0, 1.0, 1.5]}, "seebeck_mass_in_electron_masses": {"300 K": [0.78, 0.79, 0.8, 0.83], "600 K": [0.8, 0.8, 0.81, 0.82], "900 K": [0.82, 0.82, 0.82, 0.79]}, "highest_power_factor_over_relaxation_time_1e10_W_per_m_K2_s": {"300 K": 3.5, "600 K": 9.1, "900 K": 15}, "doping_at_that_power_factor_per_cm3": {"300 K": 6e+19, "600 K": 2e+20, "900 K": 2e+20}, "seebeck_coefficient_at_that_power_factor_microvolt_per_K": {"300 K": -138, "600 K": -144, "900 K": -155}, "gap_of_these_bands_eV": 4.37}, "structure": {"cell": {"a": 8.99}, "sites": [["Cs", "8c", 0.25, 0.25, 0.25], ["Na", "4a", 0, 0, 0], ["Tl", "4b", 0.5, 0.5, 0.5], ["F", "24e", 0.2576, 0, 0]], "relaxed_in": "r²SCAN", "starting_structure": "a calculated one from the Materials Project"}, "ground_state": {"method": "r²SCAN", "program": "dft", "energy_above_hull_meV_per_atom": 0, "magnetic_order": "none"}, "notes_on_the_results": {"notes": ["The bands have a gap of 4.37 eV, against a gap of 4.39 eV without spin–orbit coupling.", "Within 0.3 eV of their bottom, the conduction bands have minima at Γ (one valley)."]}, "run_times": {"this_property": ["r²SCAN+SOC single point with band energies, 2 runs (10 atoms, 4×4×4 k-mesh): 7 s (bands at 16 k-points) and 9 s (bands at 48 k-points) on 16 vCPUs (AMD EPYC).", "BoltzTraP2, band interpolation and Boltzmann transport (10 atoms, 15 bands, 36 irreducible k-points): 9 s on 4 vCPUs (AMD EPYC).", "BoltzTraP2, band interpolation and search for valleys (10 atoms, 15 bands, 36 irreducible k-points): 3 s on 4 vCPUs (AMD EPYC).", "Together these used 5.1 vCPU-minutes."]}}